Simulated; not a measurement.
{"fragment": "Al(CH3CH(CH2)CH3)F", "formula": "AlC4H9F", "abbreviations": {"CH3CH(CH2)CH3": "isobutyl, C4H9"}, "face": "Al₃Ta(110)", "about": "Part of a network of reactions for the thermal atomic layer deposition of Al3Ta on itself. The slab was cut from the crystal at rev-vdW-DF2's lattice (a = 3.846, c = 8.550 Å), and is 8.1 Å thick, with its lowest 57% of atoms held and Al outermost. In rev-vdW-DF2 it had the lowest surface energy of 23 endings of 9 low-index faces that aren't polar, each in its smallest cell, at chemical potentials midway between those of the film's equilibria with its two neighbouring solids. In rev-vdW-DF2's tests of this slab with Cl, CO and an adatom, a finer k-mesh than the energies' moved an energy of adsorption by up to 0.01 eV (0.7%), a wider cell (where the site was the same) by 0.01 eV (0.6%), and more held layers by 0.04 eV (2.3%), where the percentages are of those energies' mean size.", "method": "Plane-wave PAW DFT. rev-vdW-DF2 made the structures and vibrations, from starts that learned potentials proposed, and r²SCAN+rVV10, optB88-vdW and RPBE are single points on those structures. optB88-vdW is close kin to rev-vdW-DF2, so their agreement shows little, and RPBE has no dispersion, so it binds large fragments too weakly. A star marks what is adsorbed. Each fragment is alone in its cell on a clean face, where a film that grows is crowded and rough. Energies are electronic, with no zero-point energy unless they say so. The slab is Al66Ta18, with its lowest 48 atoms held, in a cell of 1.40 nm² by 27.5 Å, with a dipole correction. Its k-mesh is 2×2 shifted for structures and 3×3 for energies, which are extrapolated from a Gaussian smearing of 0.2 eV. Each energy had a search for lower electronic states. rev-vdW-DF2's also tested for a magnet, and the other methods have spin only where it found one. Free molecules and solids were relaxed in rev-vdW-DF2 too, in cells and meshes of their own, and each method has one cutoff for them and the slab. Atoms count as bonded within 1.22 times the sum of their covalent radii plus 0.1 Å, and hollows of different stacking aren't told apart. Wavenumbers are with the slab held still, so by the reduced mass the stretch of a bond to one of its atoms is too low, by up to about half where that atom is much the lighter.", "search": "The learned potential PET-MAD relaxed 112 starts, which were made by docking it at random sites. It then tried 96 changes to the lowest. Another learned potential relaxed 144 more starts. DFT relaxed 5 of the proposed structures.", "known_errors": ["Against 9 binding energies of H, O and small molecules on Ru, Rh and Ir, derived from measurements, the mean absolute error was 0.33 eV (29% of the mean size) in rev-vdW-DF2, 0.49 (43%) in r²SCAN+rVV10, 0.33 (29%) in optB88-vdW and 0.29 (25%) in RPBE. In rev-vdW-DF2, all of them were too strong. RPBE's error is mostly that of NH₃ and two alkanes, which it binds too weakly or not at all. In rev-vdW-DF2, 7 differences between them of over 0.2 eV (0.61 on average) were 25% off, and 100% had the right sign. So rev-vdW-DF2 missed our pass mark (0.2 eV and 25%, with differences under 50% off and 85% right in sign). Trends between faces are barely tested. No measured case had a halogen, a precursor or a large ligand, or was on Mo or a compound.", "In all 26 whole reactions that were checked against tabulated enthalpies (of metal halides, carbonyls and RuO₄), all four methods put the way from the gaseous precursor to the film too far uphill, by a mean 1.6 to 1.9 eV a molecule (47% to 57% of the mean size). Their spread doesn't show this error, and how it's shared among the steps is unknown.", "A random 75 early fragments were searched again, about three times as hard and from another seed. In rev-vdW-DF2 that found a state over 0.1 eV lower (3% of a mean formation energy) in 6 of them, by at most 0.8 eV. The larger ones among them had had about 50 to 65 starts on PET-MAD, where later ones have 112."], "formation_energy_eV": {"reaction": "Al(solid) + 4 CH4(g) + HF(g) → Al(CH3CH(CH2)CH3)F* + 4 H2(g)", "rev-vdW-DF2": 0.04, "r²SCAN+rVV10": 0.2, "optB88-vdW": -0.17, "RPBE": 1.4, "range": "1.57 eV, 347% of their mean size (0.37 eV without RPBE)", "signs": "differ"}, "in_rev-vdW-DF2": {"bonded": "Al to 3 Al and 1 Ta; F to 1 Al", "bonds_to_the_slab_Å": {"Al1–Ta(s)": [2.69], "Al1–Al(s)": [2.78, 2.97, 3.01], "F15–Al(s)": [1.9]}, "own_bonds_Å": {"Al1–C2": 1.98, "C2–C5": 1.53, "C5–C7": 1.53, "C5–C11": 1.53, "Al1–F15": 1.86}, "bader_charge_e": -0.34, "bader_charges_e": {"Al1": 1.38, "C2": -0.68, "C5": 0.08, "C7": 0.03, "C11": 0.01, "F15": -0.97}, "work_function_eV": {"clean": 4.01, "with_it": 3.88}, "d_band_centre_of_the_bonded_atoms_when_clean_eV": 0.47, "largest_move_of_a_slab_atom_Å": 0.14, "poses_and_their_eV_above_it_on_the_structures_mesh": [["Al to 3 Al and 1 Ta; F to 1 Al", 0.0], ["Al to 4 Al and 1 Ta; F to 1 Al", 0.02], ["Al to 4 Al and 1 Ta; F to 1 Al", 0.05]], "structure_Å": "Al1 0.00 0.00 1.46; C2 0.43 0.74 3.24; H3 0.54 -0.09 3.96; H4 -0.48 1.29 3.56; C5 1.65 1.67 3.31; H6 1.62 2.36 2.43; C7 1.64 2.55 4.56; H8 1.68 1.93 5.47; H9 2.51 3.23 4.57; H10 0.73 3.17 4.60; C11 2.95 0.87 3.21; H12 3.05 0.19 4.07; H13 2.98 0.25 2.29; H14 3.83 1.53 3.20; F15 -1.11 -1.44 1.87; Ta(s) 0.18 0.15 -1.21; Al(s) -1.21 2.33 0.00; Al(s) 1.59 -2.01 -0.04; Al(s) -1.26 -2.06 0.08"}, "run_times": ["a search for a fragment's poses with the learned potential PET-MAD (99 atoms): 890 s on 16 vCPUs (AMD EPYC).", "relaxations with a learned potential, and not DFT (99 atoms): 33 s on one shared H100.", "rev-vdW-DF2 relaxation of a slab, 6 runs (84 to 99 atoms): 35 to 879 s each on 16 vCPUs (AMD EPYC, Intel Xeon).", "rev-vdW-DF2 single point on a slab, with a search for lower electronic states, 4 runs (84 to 99 atoms): 17 to 273 s each on 16 vCPUs (AMD EPYC).", "r²SCAN+rVV10 single point on a slab, with a search for lower electronic states, 2 runs (84 to 99 atoms): 101 to 241 s each on 16 vCPUs (AMD EPYC, Intel Xeon).", "optB88-vdW single point on a slab, with a search for lower electronic states, 2 runs (84 to 99 atoms): 38 to 48 s each on 16 vCPUs (AMD EPYC).", "RPBE single point on a slab, with a search for lower electronic states, 2 runs (84 to 99 atoms): 43 to 51 s each on 16 vCPUs (AMD EPYC).", "rev-vdW-DF2 force constants of an adsorbate by finite differences in the DFT code, 3 runs (99 atoms): 453 to 1,221 s each on 16 vCPUs (AMD EPYC, Intel Xeon)."]}